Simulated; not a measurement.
{"formula": "La3CeCu2O8", "space_group": "P4mm", "property": "band gap", "method": {"name": "HSE06, without phonons or spin–orbit coupling", "program": "dft", "known_error": "In our tests HSE06 left no gap in two magnets that are measured to have one of about 1 eV or more."}, "notes": ["The calculation keeps the crystal's symmetry, so it could miss a gap that needs orbitals or charges to order, or atoms to pair.", "The remaining notes are on the crystal's structure and ground state.", "r²SCAN binds monovalent Cu in oxides too weakly against divalent Cu and the metal, by about 0.1 eV for each Cu atom in our test against measurement. So it makes Cu₂O unstable against CuO and Cu, though the real one is stable.", "r²SCAN+U can choose the wrong magnetic order, or give one to a crystal that really has none."], "caution": "Some of these results are doubtful; see the notes after them.", "values": {"band_gap_eV": 0.0, "sizes_of_the_largest_moments_within_atomic_spheres_μB": {"Ce": 0.39}}, "structure": {"cell": {"a": 3.986, "c": 12.359}, "sites": [["La", "1a", 0, 0, 0], ["La", "1a", 0, 0, 0.2921], ["La", "1b", 0.5, 0.5, 0.4994], ["Ce", "1b", 0.5, 0.5, 0.7909], ["Cu", "1a", 0, 0, 0.6555], ["Cu", "1b", 0.5, 0.5, 0.1418], ["O", "2c", 0.5, 0, 0.1403], ["O", "2c", 0.5, 0, 0.3972], ["O", "2c", 0.5, 0, 0.6568], ["O", "2c", 0.5, 0, 0.8876]], "relaxed_in": "r²SCAN+U (U = 1 eV on Ce)", "starting_structure": "a guess, made by putting other elements into another crystal's structure, and relaxing or resizing it with learned potentials"}, "ground_state": {"method": "r²SCAN+U", "program": "dft", "energy_above_hull_meV_per_atom": 22, "band_gap_eV": 0.0, "magnetic_order": "ferromagnetic", "kind_of_order_is_decided_in_this_method": false}, "notes_on_the_results": {"notes": ["Neither spin has a gap at the Fermi level in HSE06.", "HSE06's state is the lower of two that were found with the d or f orbitals filled differently, by 1 meV per atom.", "The remaining notes are on the crystal's structure and ground state.", "The magnetic order is undecided, since the lowest states are too close to rank with confidence.", "The crystal comes out as a metal with its U, which suits insulators: a U favours moments, and an order of charges or orbitals that would open a gap can be missed."]}, "run_times": {"this_property": ["HSE06 single point with band energies, 2 runs (14 atoms, 96 k-points, bands at 3 k-points, spin-polarised): 12 to 20 min each on 16 vCPUs (Intel Xeon).", "PBEsol+U single point, 2 runs (14 atoms, 12 k-points, spin-polarised): 15 to 24 s each on 4 vCPUs (Intel Xeon).", "PBEsol+U search for the lowest filling of the orbitals (14 atoms, 12 k-points, spin-polarised, light settings): 46 s on 4 vCPUs (Intel Xeon).", "Together these used 8.5 vCPU-hours."]}}